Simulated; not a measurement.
{"property": "adsorption energy", "adsorbate": "MeSH", "adsorbate_name": "methanethiol", "adsorbate_formula": "CH4S", "surface": "bare W(110)", "series": ["Adsorption of H2S and the thiols, RSH, on bare W(110), changing the group R", "Adsorption of MeSH on the close-packed faces of bare metals, changing the metal", "Adsorption of MeSH on the metals, nitrides and oxides that meet in selective deposition, changing the surface"], "definition": "The energy of the slab with one adsorbate, less those of the relaxed clean slab and the free adsorbate, so that a negative one means binding. It has no zero-point, thermal or spin–orbit term.", "method": "Plane-wave PAW DFT, with a dipole correction and Gaussian smearing of 0.2 eV, extrapolated to none. r²SCAN+rVV10 relaxed the slabs at a cutoff of 570 eV with a Γ-centred 3×3 mesh. rev-vdW-DF2, vdW-DF2 and RPBE each relaxed the lowest structure and its references again, with no search of its own (so a looser form may be lower in it) and with the slab scaled to its own lattice, at 510 eV (570 for vdW-DF2). The free adsorbate is in a box, at Γ with 0.01 eV of smearing. The DFT code's cutoffs are the middle of a smooth edge, and its single points have its search for lower electronic states. The slab's runs have no spin.", "slab": "The slab was cut from the bulk crystal, with 4 atomic layers. The lowest 2 are held at the bulk's places. Its cell has 64 W, and one adsorbate on one side, which is 0.88 per nm².", "search": "The learned potential PET-MAD with D3 and another learned potential proposed poses from 208 starts and 48 further moves. DFT took a few steps in 12 trials, and went on to relax 6. The search was for the whole molecule, and didn't look for its reactions, whose products may lie much lower. Starts were put in contact, so a barrier may lie between the gas and a structure here.", "known_errors": "Against 16 measured energies of NH₃ and small organic molecules on Cu, Ag, Au and Pt, r²SCAN+rVV10 failed our check. It missed them by 0.22 eV on average (31% of their mean), always binding too strongly, and changes between like cases by 0.22 eV (42%). The other methods' errors in the energies were 11% in rev-vdW-DF2, 34% in vdW-DF2 and 55% in RPBE (4 cases). Against the RPA on its own structures, on Cu, Ru, Mo and TiN, r²SCAN+rVV10 bound molecules more strongly by 0.42 eV on average (44%, in 38 cases), and atoms and radicals by 0.45 eV (12%, in 17). rev-vdW-DF2 did so by 21% and 13%. In 70 random cases, two searches that were at least as thorough as this one differed by over 0.05 eV in five (by up to 1.2 eV, or about 50%), and in a sixth only one of them found a minimum with the molecule whole. So a lower structure is missed in a few per cent or more. In 25 cases, 1.3 to 2 times the area moved the energy by 0.02 eV on average (1%), and 0.19 at most. On ten metallic faces two more held layers moved CO's and O's energies by 0.06 eV on average (2%), and by 0.13 at most.", "adsorption_energy_eV": {"r²SCAN+rVV10": -1.89, "rev-vdW-DF2": -1.66, "vdW-DF2": -0.93, "RPBE": -0.96}, "agreement": "The 4 functionals agree on the sign. They span 0.96 eV, or 51% of r²SCAN+rVV10's value.", "lower_product_from_another_start": {"about": "So in r²SCAN+rVV10 the whole adsorbate is at best metastable. The barrier to this wasn't calculated and may be high, and other products may lie lower.", "binding": "It is split into CH3S (bonded to the surface's W) and H (bonded to the surface's W). Within the adsorbate 1 S–H bond opened.", "energy_from_the_same_zero_eV": {"r²SCAN+rVV10": -3.6, "rev-vdW-DF2": -3.2, "vdW-DF2": -2.33, "RPBE": -2.5}}, "log10_of_the_desorption_rate_per_s": {"about": "Only an estimate, which takes the binding energy for the barrier. Its prefactor of 1e15 per second is assumed, and could be off by two or three powers of ten. Each 0.1 eV of error in the energy is about another, and r²SCAN+rVV10 mostly binds too strongly, so the true rate is probably higher, and may lie outside the range. A reaction may come first.", "150 °C": {"r²SCAN+rVV10": -8, "range_over_the_functionals": [-8, 4]}, "300 °C": {"r²SCAN+rVV10": -2, "range_over_the_functionals": [-2, 7]}}, "in_r²SCAN+rVV10": {"geometry": {"about": "A bond here is a distance within 0.4 Å of the sum of two covalent radii, or 0.3 Å with H.", "binding": "Its S is bonded to 2 W of the surface.", "bonds_to_the_surface": {"adsorbate S (which had bonds to 1 C and 1 H) to surface W": {"ang": [2.43, 2.43], "bond_index_ICOBI": [0.46, 0.46]}}, "height_of_its_lowest_S_over_the_outermost_W_ang": 2.04, "its_most_changed_bonds_free_and_adsorbed_ang": {"S–H": [[1.342, 1.362]], "S–C": [[1.813, 1.823]], "C–H": [[1.088, 1.091], [1.087, 1.089], [1.088, 1.089]]}, "angles_free_and_adsorbed_deg": {"at its bonded S": [[97.0], [95.8]]}, "largest_move_in_the_slab_but_for_H_ang": {"W": 0.08}, "shortest_distance_to_its_periodic_images_ang": 7.87}, "parts_of_the_energy_eV": {"straining_the_slab": 0.11, "straining_the_adsorbate": 0.02, "joining_the_two_in_those_shapes": -2.02}, "rVV10's_term_within_the_whole_eV": -0.34, "bader_charges_e": {"net_on_the_adsorbate's_atoms": -0.2, "at_its_closest_bonds_before_and_after": {"adsorbate S (which had bonds to 1 C and 1 H)": [0.02, -0.25], "surface W": [-0.06, 0.13]}}, "dipole_of_the_free_adsorbate_debye": 1.59, "work_function_clean_and_covered_eV": [4.99, 4.07], "d_band_centre_of_the_clean_site_from_the_fermi_level_eV": {"W": 0.0}, "vibrations": {"about": "Harmonic and unscaled. The slab is fixed but for atoms bonded to the adsorbate (unless 6.5 or more times as heavy as their partner), so some modes are partly the slab's. The zero-point change is with all of it fixed. The adsorbed list has only modes with over 12% of their kinetic energy on the adsorbate. Modes against the surface are rough, and those under 100 cm⁻¹ aren't listed.", "free_per_cm": [3139, 3135, 3045, 2685, 1483, 1469, 1348, 1098, 976, 801, 710, 241], "adsorbed_per_cm": [3147, 3118, 3013, 2434, 1440, 1428, 1309, 1078, 937, 833, 662, 590, 292, 263, 204, 153, 134, 126, 119], "change_of_zero_point_energy_on_adsorption_eV": 0.05}, "other_relaxed_structures": [{"binding": "Its S is bonded to 3 W of the surface, in a hollow with no atom of the next layer beneath it.", "closest_bonds": ["adsorbate S (which had bonds to 1 C and 1 H) to surface W, 2.44 Å", "adsorbate S (which had bonds to 1 C and 1 H) to surface W, 2.45 Å"], "energy_from_the_same_zero_eV": -1.66}], "structure": {"about": "In Å, from the slab's nearest atom, with z along the outward normal.", "cell_ang": [[10.951, 0.0, 0.0], [-3.65, 10.325, 0.0], [0.0, 0.0, 28.0]], "adsorbate": ["C 1.41 -1.28 3.29", "S 1.40 -0.01 1.98", "H 0.50 -1.18 3.87", "H 1.46 -2.25 2.80", "H 2.30 -1.13 3.91", "H 1.37 1.06 2.82"], "nearest_atoms_of_the_slab": ["W 0.00 0.00 0.00", "W 2.81 -0.04 0.00", "W 0.95 -2.63 -0.09", "W 1.87 2.59 -0.09", "W 3.68 -2.62 -0.06", "W -0.87 2.58 -0.06", "W 1.87 -5.18 -0.06", "W -1.80 -2.60 -0.07", "W 0.95 1.27 -2.22", "W 1.85 -1.30 -2.22"]}}, "as_the_other_functionals_relaxed_it": {"rev-vdW-DF2": {"lattice_longer_by_percent": 0.3, "bond_from_its_S_to_W_ang": 2.44}, "vdW-DF2": {"lattice_longer_by_percent": 2.7, "bond_from_its_S_to_W_ang": 2.54}, "RPBE": {"lattice_longer_by_percent": 1.1, "bond_from_its_S_to_W_ang": 2.47}}, "orbital_levels_from_the_vacuum_eV": {"about": "An empty level within 1.2 eV of the vacuum is left out.", "r²SCAN+rVV10": {"free_adsorbate": {"highest_filled": -5.79}}}, "runs_below": "They are those on the slab with its adsorbate, and any that ran out of memory. The references' had like inputs, and are left out with their warnings. The first steps were stopped after six on purpose, which the DFT code can call a failure.", "run_times": ["relaxations with a learned potential, and not DFT (70 atoms): 32 s on one shared H100.", "search for poses with the learned potential PET-MAD-S 1.6.0 and D3 (70 atoms): 539 s on 16 vCPUs (AMD EPYC).", "r²SCAN+rVV10 first steps from several poses in the DFT code, 4 runs (70 atoms): 742 to 1,658 s each on 8 vCPUs (AMD EPYC).", "r²SCAN+rVV10 relaxation, 4 runs (70 atoms): 205 to 553 s each on 8 vCPUs (AMD EPYC).", "r²SCAN+rVV10 forces at displaced structures, for vibrations, in the DFT code (70 atoms): 6,672 s on 8 vCPUs (AMD EPYC).", "run in the DFT code that needed more memory, 2 runs: 329 to 519 s each on 8 vCPUs (AMD EPYC).", "r²SCAN+rVV10 single point (70 atoms): 462 s on 16 vCPUs (AMD EPYC).", "r²SCAN+rVV10 single point, 2 runs (70 atoms): 444 to 517 s each on 8 vCPUs (AMD EPYC).", "rev-vdW-DF2 relaxation, 2 runs (70 atoms): 392 to 842 s each on 8 vCPUs (AMD EPYC).", "rev-vdW-DF2 single point, 2 runs (70 atoms): 107 to 113 s each on 8 vCPUs (AMD EPYC).", "vdW-DF2 relaxation, 2 runs (70 atoms): 382 to 1,838 s each on 8 vCPUs (AMD EPYC).", "vdW-DF2 single point, 2 runs (70 atoms): 84 to 90 s each on 16 vCPUs (AMD EPYC).", "RPBE relaxation, 2 runs (70 atoms): 310 to 370 s each on 8 vCPUs (AMD EPYC).", "RPBE single point, 2 runs (70 atoms): 99 to 109 s each on 8 vCPUs (AMD EPYC)."]}